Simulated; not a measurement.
{"subject": "Diffusion of Mg along the coincidence interface of Cu(111) with O-terminated α-quartz SiO2(0001)", "series": ["Solutes and the host's own atoms diffusing along the coincidence interface of Cu(111) with O-terminated α-quartz SiO2(0001), in which the moving element changes", "Diffusion of Mg along interfaces of Cu (fcc), in which the liner or cap changes"], "method": "Plane-wave PAW r²SCAN, at a cutoff of 540 eV, with no spin–orbit coupling, zero-point energy, tunnelling or entropy. The periodic cell has 138 sites and one defect, 8.8 Å from its images. Its size is fixed, as are the atoms at its second interface, 14.3 Å away through the Cu and 10.8 Å on the other side. The perfect crystal's cell has 108 sites, and meshes that are about as dense. A learned potential proposed the defect's forms and the hops between them, some of several atoms at once, from 4.5 Å into the Cu, where heights are negative, to 1.0 Å beyond the interface. The guest wasn't tried on the sites of the SiO2 or inside that, where it may lie lower. An optimiser of ours then relaxed on r²SCAN's forces the forms that might be lowest, and the forms and saddles of the lowest routes, aiming at 0.03 eV/Å, on 6 k-points and with a Gaussian smearing of 0.25 eV. Those runs had no spin. It passed by those of the host's hops that the potential, corrected by the case's DFT results, put about 0.3 eV or more under their route's top. For some lesser hop it found only a path that stays under the route's top, and no saddle. Hops in which atoms pass from site to site in a ring round the cell were left out. Each relaxed hop was traced from end to end, in steps that move no atom by more than about 1 Å, so a short one may have no points but its ends and its top. No frequencies were calculated. Each energy is a single point on 36 k-points, with a search for lower electronic states, extrapolated from a smearing of 0.15 eV. There the program solves a few k-points and interpolates to the rest, and the search's trials take a coarser mesh. The other methods are such single points on r²SCAN's deciding structures, on 36 k-points, scaled to their own volume of Cu: PBEsol (510 eV, lengths × 0.9964) and RPBE (510 eV, lengths × 1.0269). Lengths, charges and moments are r²SCAN's. A route is a chain of hops that carries Mg on without end, at least partly along the named direction, and its migration barrier is its highest point over that defect's lowest form. A guest and its vacancy or extra atom travel together, within about half the cell's width, so routes on which they part are left out. Each activation energy counts from the lowest state in its own cell, so where the interface binds the mover it can have a higher one than the crystal and still carry more. An activation energy adds the cost of forming that defect from the lowest state of Mg in the same cell, with the host's atoms taken from or given to the perfect crystal.", "known_errors": "In random cases without a gap, a second search, twice as hard and on another potential, changed the easiest direction's value by 0.03 eV on average (2% of the mean value), and by over 0.1 eV in 4 of 32, and the other direction's by 0.02 eV on average (1% of the mean value), and by over 0.1 eV in 3 of 32. In tests, mostly of metals' grain boundaries, a new search in a cell of about twice the area changed the easiest direction's value by 0.15 eV on average (8% of the mean value), and by over 0.1 eV in 7 of 12, and the other direction's by 0.13 eV on average (6% of the mean value), and by over 0.1 eV in 3 of 11. One ordered boundary or interface at 0 K isn't a real one, which is more disordered and has many routes.", "lab_check": "This sort missed its lab check, of activation energies along wires' interfaces. Differences between liners or caps were off by 0.39 eV, or 128% of their measured size. Real liners and caps are often amorphous, and ours are crystals.", "clean_interface": {"method": "r²SCAN", "surface_cells_of_wire_and_partner": [4, 1], "angle_between_their_shortest_lattice_vectors_deg": 0.0, "wire_strain_percent": 0, "partner_principal_strains_percent": [2.8, 2.8], "wire_thickness_A": 14.3, "partner_thickness_A": 10.9, "wire_atoms_in_a_full_layer": 12, "wire_atoms_added_at_the_interface": 3, "wires_outer_layers": [{"atoms": 3, "spacing_from_the_partners_first_layer_A": 0.12}, {"atoms": 12, "spacing_from_the_partners_first_layer_A": 2.1}], "pairs_across_the_interface": {"Cu-O": {"shortest_A": 1.81, "within_2.38_A": {"pairs_per_nm2": 18.1, "mean_A": 1.93}}, "Cu-Si": {"shortest_A": 2.73, "within_2.92_A": {"pairs_per_nm2": 9.0, "mean_A": 2.76}}}, "work_of_separation_J_m2": 4.25, "parted_face": "The faces keep the interface's own arrangement or number of atoms, so they aren't both perfect.", "work_of_adhesion_against_a_perfect_face_J_m2": 3.77, "work_of_parting_one_layer_within_the_wire_J_m2": 3.17, "bonds_that_the_partners_bare_face_formed_A": {"O-O": [1.61, 1.61, 1.61]}, "found_by": "learned potentials' searches over translations and the number of the wire's atoms, with the lowest forms relaxed in r²SCAN. The orientation and termination were chosen, and the interface was kept sharp."}, "doubts": ["Some of these results are doubtful; see the notes after them."], "in_the_perfect_crystal": [{"defect": "Mg on a site", "searched": {"PET-MAD": {"starts": 5, "forms": 1}, "r²SCAN": {"forms": 1}}, "forms": [{"form": "A", "Mg": {"neighbours_A": {"Cu": [2.58, 2.58, 2.58, 2.58, 2.58, 2.58, 2.58, 2.58, 2.58, 2.58, 2.58, 2.58]}, "next_atom_beyond_those_A": 3.57, "Voronoi_volume_A3": 12.2, "from_the_nearest_Cu_site_A": 0.0, "Bader_charge_e": 1.59}, "over_the_lowest_form_eV": {"r²SCAN": 0.0}}], "lowest_form_over_the_lowest_state_of_Mg_here_eV": {"r²SCAN": 0.0, "PBEsol": 0.0, "RPBE": 0.0}}, {"defect": "Mg in place of Cu, with one Cu vacancy", "searched": {"PET-MAD": {"starts": 20, "forms": 6, "paths": 9}, "r²SCAN": {"forms": 2, "paths": 2, "further_tops_looked_at": 1}}, "forms": [{"form": "A", "Mg": {"neighbours_A": {"Cu": [2.53, 2.53, 2.53, 2.53, 2.57, 2.57, 2.66, 2.66, 2.66, 2.66, 2.74]}, "next_atom_beyond_those_A": 3.36, "Voronoi_volume_A3": 13.7, "from_the_nearest_Cu_site_A": 0.22, "Bader_charge_e": 1.58}, "emptiest_Cu_site_before_it_was_emptied": {"neighbours_A": {"Cu": [2.53, 2.53, 2.53, 2.53, 2.53, 2.53, 2.53, 2.53, 2.53, 2.53, 2.53, 2.53]}, "next_atom_beyond_those_A": 3.58, "Voronoi_volume_A3": 11.4}, "nearest_atom_to_that_site_now_A": 2.31, "Mg_to_that_A": 2.31, "over_the_lowest_form_eV": {"r²SCAN": 0.0}}, {"form": "B", "Mg": {"neighbours_A": {"Cu": [2.57, 2.58, 2.58, 2.58, 2.58, 2.58, 2.58, 2.59, 2.59, 2.59, 2.59, 2.59]}, "next_atom_beyond_those_A": 3.55, "Voronoi_volume_A3": 12.2, "from_the_nearest_Cu_site_A": 0.02, "Bader_charge_e": 1.59}, "emptiest_Cu_site_before_it_was_emptied": {"neighbours_A": {"Cu": [2.53, 2.53, 2.53, 2.53, 2.53, 2.53, 2.53, 2.53, 2.53, 2.53, 2.53, 2.53]}, "next_atom_beyond_those_A": 3.58, "Voronoi_volume_A3": 11.4}, "nearest_atom_to_that_site_now_A": 2.46, "Mg_to_that_A": 4.36, "over_the_lowest_form_eV": {"r²SCAN": 0.14}}], "lowest_form_over_the_lowest_state_of_Mg_here_eV": {"r²SCAN": 1.02, "PBEsol": 1.09, "RPBE": 0.89}, "main_hops": [{"hop": 1, "between_forms": ["A", "A"], "atoms_that_move_A": [["Mg", 2.08]], "Mg_at_the_top": {"neighbours_A": {"Cu": [2.42, 2.42, 2.42, 2.42, 2.77, 2.77, 2.77, 2.77]}, "next_atom_beyond_those_A": 3.29, "Voronoi_volume_A3": 15.1, "Bader_charge_e": 1.58}, "top_over_its_two_ends_eV": {"r²SCAN": [0.35, 0.35]}, "top_over_the_lowest_form_eV": {"r²SCAN": 0.35}}, {"hop": 2, "between_forms": ["A", "B"], "atoms_that_move_A": [["Cu", 2.44]], "Cu_at_the_top": {"neighbours_A": {"Cu": [2.33, 2.34, 2.34, 2.34]}, "next_atom_beyond_those_A": 2.7, "Voronoi_volume_A3": 14.4, "Bader_charge_e": 0.04}, "top_over_its_two_ends_eV": {"r²SCAN": [0.77, 0.63]}, "top_over_the_lowest_form_eV": {"r²SCAN": 0.77}}], "lowest_route_in_any_direction": {"hops_in_a_repeat": 7, "repeat_A": 2.53, "highest_hop": 2, "migration_barrier_eV": {"r²SCAN": 0.77, "PBEsol": 0.79, "RPBE": 0.66}}}, {"defect": "Mg as an interstitial, or on a site beside an interstitial Cu atom", "not_calculated": "The learned potential put this defect's forms, and any routes that it found, over 1 eV above another's."}], "at_the_interface": [{"defect": "Mg on a site", "searched": {"PET-MAD": {"starts": 25, "forms": 10}, "r²SCAN": {"forms": 2}}, "forms": [{"form": "A", "Mg": {"height_A": 1.09, "neighbours_A": {"O": [1.88, 2.02, 2.06, 2.1]}, "next_atom_beyond_those_A": 2.63, "Voronoi_volume_A3": 12.4, "from_the_nearest_Cu_site_A": 1.45, "Bader_charge_e": 1.74}, "over_the_lowest_form_eV": {"r²SCAN": 0.0}}]}, {"defect": "Mg in place of Cu, with one Cu vacancy", "searched": {"PET-MAD": {"starts": 256, "forms": 212, "paths": 219}, "r²SCAN": {"forms": 16, "paths": 9, "further_tops_looked_at": 5}}, "forms": [{"form": "A", "Mg": {"height_A": 1.15, "neighbours_A": {"O": [1.91, 1.99, 2.04, 2.07]}, "next_atom_beyond_those_A": 2.67, "Voronoi_volume_A3": 12.4, "from_the_nearest_Cu_site_A": 1.18, "Bader_charge_e": 1.75}, "emptiest_Cu_site_before_it_was_emptied": {"height_A": 0.73, "neighbours_A": {"O": [1.81, 1.82]}, "next_atom_beyond_those_A": 2.44, "Voronoi_volume_A3": 13.3}, "nearest_atom_to_that_site_now_A": 1.37, "Mg_to_that_A": 4.25, "host_atoms_well_off_their_sites": 1, "over_the_lowest_form_eV": {"r²SCAN": 0.0}}, {"form": "B", "Mg": {"height_A": 1.21, "neighbours_A": {"O": [1.87, 2.01, 2.04, 2.08]}, "next_atom_beyond_those_A": 2.68, "Voronoi_volume_A3": 12.5, "from_the_nearest_Cu_site_A": 1.54, "Bader_charge_e": 1.75}, "emptiest_Cu_site_before_it_was_emptied": {"height_A": 0.73, "neighbours_A": {"O": [1.81, 1.82]}, "next_atom_beyond_those_A": 2.44, "Voronoi_volume_A3": 13.3}, "nearest_atom_to_that_site_now_A": 1.34, "Mg_to_that_A": 3.88, "host_atoms_well_off_their_sites": 1, "over_the_lowest_form_eV": {"r²SCAN": 0.19}}, {"form": "C", "Mg": {"height_A": 1.21, "neighbours_A": {"O": [1.87, 2.0, 2.05, 2.08]}, "next_atom_beyond_those_A": 2.69, "Voronoi_volume_A3": 12.3, "from_the_nearest_Cu_site_A": 1.44, "Bader_charge_e": 1.75}, "emptiest_Cu_site_before_it_was_emptied": {"height_A": 0.73, "neighbours_A": {"O": [1.81, 1.82]}, "next_atom_beyond_those_A": 2.44, "Voronoi_volume_A3": 13.3}, "nearest_atom_to_that_site_now_A": 1.39, "Mg_to_that_A": 3.96, "host_atoms_well_off_their_sites": 2, "over_the_lowest_form_eV": {"r²SCAN": 0.19}}], "lowest_form_over_the_lowest_state_of_Mg_here_eV": {"r²SCAN": 0.0, "PBEsol": 0.0, "RPBE": 0.0}, "main_hops": [{"hop": 1, "between_forms": ["C", "B"], "atoms_that_move_A": [["Mg", 2.95], ["O", 1.19], ["O", 1.17], ["O", 1.02], ["O", 1.0]], "Mg_at_the_top": {"height_A": 0.93, "neighbours_A": {"O": [2.04, 2.07, 2.14]}, "next_atom_beyond_those_A": 2.55, "Voronoi_volume_A3": 12.7, "Bader_charge_e": 1.72}, "top_over_its_two_ends_eV": {"r²SCAN": [2.05, 2.06]}, "top_over_the_lowest_form_eV": {"r²SCAN": 2.25}}], "lowest_route_along_[-101]": {"hops_in_a_repeat": 8, "repeat_A": {"[-101]": 2.53, "[1-21]": 4.38}, "highest_hop": 1, "migration_barrier_eV": {"r²SCAN": 2.25, "PBEsol": 2.05, "RPBE": 2.17}}, "lowest_route_along_[1-21]": {"hops_in_a_repeat": 8, "repeat_A": {"[-101]": 2.53, "[1-21]": 4.38}, "highest_hop": 1, "migration_barrier_eV": {"r²SCAN": 2.25, "PBEsol": 2.05, "RPBE": 2.17}}}, {"defect": "Mg as an interstitial, or on a site beside an interstitial Cu atom", "searched": {"PET-MAD": {"starts": 202, "forms": 66, "paths": 70}, "r²SCAN": {"forms": 5, "paths": 5, "further_tops_looked_at": 16}}, "forms": [{"form": "A", "Mg": {"height_A": 1.24, "neighbours_A": {"O": [1.9, 1.99, 2.01, 2.23]}, "next_atom_beyond_those_A": 2.79, "Voronoi_volume_A3": 12.7, "from_the_nearest_Cu_site_A": 1.64, "Bader_charge_e": 1.74}, "Cu_atom_farthest_off_a_site": {"height_A": 0.52, "neighbours_A": {"O": [1.85, 1.91]}, "next_atom_beyond_those_A": 2.37, "Voronoi_volume_A3": 14.3, "from_the_nearest_Cu_site_A": 1.87}, "Mg_to_that_A": 3.44, "host_atoms_well_off_their_sites": 3, "over_the_lowest_form_eV": {"r²SCAN": 0.0}}, {"form": "B", "Mg": {"height_A": 1.12, "neighbours_A": {"O": [1.89, 2.0, 2.11, 2.18]}, "next_atom_beyond_those_A": 2.68, "Voronoi_volume_A3": 12.8, "from_the_nearest_Cu_site_A": 1.51, "Bader_charge_e": 1.74}, "Cu_atom_farthest_off_a_site": {"height_A": 0.54, "neighbours_A": {"O": [1.96, 1.99], "Cu": [2.39, 2.42, 2.42]}, "next_atom_beyond_those_A": 2.91, "Voronoi_volume_A3": 13.6, "from_the_nearest_Cu_site_A": 2.01}, "Mg_to_that_A": 3.44, "host_atoms_well_off_their_sites": 3, "over_the_lowest_form_eV": {"r²SCAN": 0.04}}, {"form": "C", "Mg": {"height_A": 1.13, "neighbours_A": {"O": [1.92, 2.01, 2.06, 2.11]}, "next_atom_beyond_those_A": 2.67, "Voronoi_volume_A3": 12.5, "from_the_nearest_Cu_site_A": 1.46, "Bader_charge_e": 1.75}, "Cu_atom_farthest_off_a_site": {"height_A": 0.44, "neighbours_A": {"O": [1.91, 1.92]}, "next_atom_beyond_those_A": 2.34, "Voronoi_volume_A3": 12.8, "from_the_nearest_Cu_site_A": 2.06}, "Mg_to_that_A": 4.48, "host_atoms_well_off_their_sites": 3, "over_the_lowest_form_eV": {"r²SCAN": 0.07}}, {"form": "D", "Mg": {"height_A": 0.94, "neighbours_A": {"O": [1.92, 1.92, 2.12]}, "next_atom_beyond_those_A": 2.62, "Voronoi_volume_A3": 12.5, "from_the_nearest_Cu_site_A": 2.04, "Bader_charge_e": 1.7}, "over_the_lowest_form_eV": {"r²SCAN": 0.7}}, {"form": "E", "Mg": {"height_A": 0.95, "neighbours_A": {"O": [1.88, 1.93, 2.17]}, "next_atom_beyond_those_A": 2.56, "Voronoi_volume_A3": 12.8, "from_the_nearest_Cu_site_A": 1.83, "Bader_charge_e": 1.71}, "host_atoms_well_off_their_sites": 2, "over_the_lowest_form_eV": {"r²SCAN": 1.14}}], "main_hops": [{"hop": 1, "between_forms": ["E", "D"], "atoms_that_move_A": [["Mg", 2.58], ["Cu", 0.98]], "Mg_at_the_top": {"height_A": 0.7, "neighbours_A": {"O": [1.86, 1.86]}, "next_atom_beyond_those_A": 2.53, "Voronoi_volume_A3": 14.0, "Bader_charge_e": 1.68}, "top_over_its_two_ends_eV": {"r²SCAN": [0.11, 0.56]}, "top_over_the_lowest_form_eV": {"r²SCAN": 1.25}}, {"hop": 2, "between_forms": ["B", "A"], "atoms_that_move_A": [["Mg", 2.83], ["Cu", 2.09], ["Cu", 1.87], ["O", 0.94], ["O", 0.85], ["O", 0.83]], "Mg_at_the_top": {"height_A": 0.81, "neighbours_A": {"O": [2.05, 2.09, 2.21]}, "next_atom_beyond_those_A": 2.56, "Voronoi_volume_A3": 12.9, "Bader_charge_e": 1.7}, "top_over_its_two_ends_eV": {"r²SCAN": [1.47, 1.51]}, "top_over_the_lowest_form_eV": {"r²SCAN": 1.51}}], "lowest_route_along_[-101]": {"hops_in_a_repeat": 4, "repeat_A": {"[-101]": 5.06, "[1-21]": 0.0}, "highest_hop": 1, "migration_barrier_eV": {"r²SCAN": 1.25, "PBEsol": 1.22, "RPBE": 1.0}}, "lowest_route_along_[1-21]": {"hops_in_a_repeat": 2, "repeat_A": {"[-101]": 2.53, "[1-21]": 4.38}, "highest_hop": 2, "migration_barrier_eV": {"r²SCAN": 1.51, "PBEsol": 1.29, "RPBE": 1.6}}}], "result": {"in the perfect crystal": {"carried_in_r²SCAN_by": "Mg in place of Cu, with one Cu vacancy", "activation_energy_eV": {"r²SCAN": 1.79, "PBEsol": 1.88, "RPBE": 1.55}}, "along [-101]": {"carried_in_r²SCAN_by": "Mg as an interstitial, or on a site beside an interstitial Cu atom", "activation_energy_eV": {"r²SCAN": 1.67, "PBEsol": 1.89, "RPBE": 1.46}}, "along [1-21]": {"carried_in_r²SCAN_by": "Mg as an interstitial, or on a site beside an interstitial Cu atom", "activation_energy_eV": {"r²SCAN": 1.93, "PBEsol": 1.95, "RPBE": 2.06}}, "segregation_energy_eV_negative_if_bound": {"r²SCAN": -3.14, "PBEsol": -3.18, "RPBE": -2.66}, "easiest_top_over_the_lowest_state_in_the_perfect_crystal_eV": {"r²SCAN": -1.47, "PBEsol": -1.29, "RPBE": -1.2}, "easiest_direction_less_the_perfect_crystal_eV": {"r²SCAN": -0.11, "PBEsol": 0.01, "RPBE": -0.09}, "agreement": "In r²SCAN and RPBE the activation energy is lower along the interface. In PBEsol the difference is within 0.05 eV of zero. They span 0.12 eV, or 109% of the largest.", "with_the_segregation_energy_counted": {"about": "That difference plus the segregation energy is the change in the activation energy of the flux of Mg, while it's dilute and in equilibrium with the perfect crystal. A strongly bound one soon fills its sites, and then gains less.", "easiest_direction_less_the_perfect_crystal_eV": {"r²SCAN": -3.26, "PBEsol": -3.17, "RPBE": -2.75}, "agreement": "The methods agree on the sign. In r²SCAN, PBEsol and RPBE that flux has a lower activation energy along the interface. They span 0.51 eV, or 16% of the largest."}, "log10_rates": {"about": "The common logarithm of (kT/h) exp(−E/kT), per second, with that activation energy as E. The prefactor is assumed, and entropies and correlation are left out, so it may be off by a few powers of ten.", "at_100_C": {"easiest direction": {"r²SCAN": -9.7, "PBEsol": -12.6, "RPBE": -6.8, "spread": 5.8}, "perfect crystal": {"r²SCAN": -11.3, "PBEsol": -12.5, "RPBE": -8.0, "spread": 4.5}}, "at_400_C": {"easiest direction": {"r²SCAN": 0.6, "PBEsol": -1.0, "RPBE": 2.2, "spread": 3.2}, "perfect crystal": {"r²SCAN": -0.3, "PBEsol": -0.9, "RPBE": 1.5, "spread": 2.4}}}}, "structures": {"of": "Mg as an interstitial, or on a site beside an interstitial Cu atom, at the interface, relaxed in r²SCAN", "cell_A": [[7.585, 4.3792, 0.0], [-7.585, 4.3792, 0.0], [0.9284, 1.6236, 25.1475]], "interface_at_z_A": 12.57, "symbols": "Si Si Si O O O O O O Cu Cu Cu Cu Cu Cu Cu Cu Cu Cu Cu Cu O O O O O O Si Si Si O O O O O O Si Si Si O O O O O O Si Si Si O O O O O O Si Si Si O O O O O O Cu Cu Cu Cu Cu Cu Cu Cu Cu Cu Cu Cu Cu Cu Cu Cu Cu Cu Cu Cu Cu Cu Cu Cu Cu Cu Cu Cu Cu Cu Cu Cu Cu Cu Cu Cu Cu Cu Cu Cu Cu Cu Cu Cu Cu Cu Cu Cu Cu Cu Cu Cu Cu Cu Cu Cu Cu Cu Cu Cu Cu Cu Cu Cu Cu Cu Cu Cu Cu Cu Cu Cu Cu Cu Cu Mg", "lowest_form_A": [[4.91, 5.27, 21.64], [2.38, 0.89, 21.64], [7.44, 0.89, 21.64], [4.43, 3.96, 22.44], [1.9, 8.34, 22.44], [6.96, -0.42, 22.44], [2.57, 2.06, 22.78], [7.63, 2.06, 22.78], [5.1, 6.44, 22.78], [5.28, -0.58, 23.81], [3.96, 1.52, 24.16], [1.36, 1.56, 24.25], [7.8, -0.66, 24.17], [6.41, 1.56, 24.25], [2.75, 3.8, 23.81], [1.43, 5.9, 24.16], [7.81, 3.8, 23.81], [5.28, 3.72, 24.17], [3.88, 5.94, 24.25], [2.75, 8.1, 24.17], [6.49, 5.9, 24.16], [2.61, 4.28, 13.64], [7.69, 4.32, 13.36], [4.86, -0.01, 13.38], [5.48, 2.52, 14.07], [1.85, 6.76, 14.16], [7.09, -1.93, 13.61], [5.21, 1.01, 14.58], [2.56, 5.44, 14.76], [7.6, 5.52, 14.41], [4.08, 5.76, 15.19], [1.51, 1.4, 15.08], [6.8, 0.83, 15.13], [4.07, 0.82, 15.71], [1.67, 4.88, 16.0], [6.6, 5.11, 15.64], [5.16, 5.34, 16.32], [2.55, 1.03, 16.27], [7.74, 0.79, 16.48], [4.62, 4.0, 17.04], [2.04, 8.44, 17.0], [7.22, -0.42, 17.36], [2.61, 2.25, 17.32], [7.69, 2.24, 17.2], [5.23, 6.56, 17.36], [3.58, 3.31, 18.07], [1.02, 7.69, 18.03], [6.06, -1.13, 18.23], [2.62, 4.41, 18.74], [7.61, 4.39, 18.7], [5.04, -0.01, 18.75], [4.45, 2.54, 19.19], [1.9, 6.92, 19.14], [6.85, -1.88, 19.4], [4.92, 1.16, 19.88], [2.4, 5.55, 19.86], [7.43, 5.46, 19.91], [3.84, 5.81, 20.55], [1.3, 1.35, 20.54], [6.36, 1.38, 20.54], [3.82, 0.66, 20.94], [1.29, 5.06, 20.91], [6.34, 4.91, 20.96], [5.52, -2.95, 0.99], [4.25, -0.79, 0.98], [1.74, -0.78, 1.06], [0.49, 1.44, 1.01], [6.8, -0.78, 1.06], [2.99, 1.42, 0.99], [1.72, 3.59, 0.98], [0.46, 5.81, 0.99], [5.55, 1.44, 1.01], [4.27, 3.6, 1.06], [3.02, 5.82, 1.01], [6.78, 3.59, 0.98], [6.78, 5.09, 3.05], [5.5, -1.48, 3.07], [2.99, 7.28, 3.09], [1.72, 0.71, 3.06], [0.46, 2.9, 3.09], [4.25, 0.71, 3.05], [2.97, 2.9, 3.06], [1.71, 5.09, 3.05], [6.77, 0.72, 3.06], [5.52, 2.9, 3.08], [4.25, 5.09, 3.06], [0.44, 7.28, 3.06], [0.44, 8.76, 5.12], [6.75, -2.19, 5.12], [4.23, 6.56, 5.13], [2.97, -0.0, 5.12], [1.7, 2.18, 5.12], [5.49, 0.0, 5.12], [4.22, 2.19, 5.1], [2.95, 4.38, 5.1], [0.42, 4.39, 5.12], [6.76, 2.19, 5.12], [5.49, 4.39, 5.12], [1.69, 6.57, 5.11], [1.69, 8.05, 7.17], [0.42, 1.48, 7.18], [5.49, 5.86, 7.22], [4.23, -0.73, 7.18], [2.95, 1.47, 7.17], [6.73, -0.72, 7.18], [5.47, 1.48, 7.14], [4.2, 3.68, 7.14], [1.66, 3.67, 7.15], [0.4, 5.87, 7.19], [6.75, 3.69, 7.16], [2.94, 5.85, 7.16], [2.93, 7.32, 9.2], [1.65, 0.76, 9.22], [6.75, 5.18, 9.3], [5.48, -1.42, 9.35], [4.21, 0.74, 9.2], [0.38, 2.96, 9.24], [6.67, 0.76, 9.21], [5.46, 2.98, 9.14], [2.9, 2.97, 9.16], [1.65, 5.15, 9.2], [0.4, 7.37, 9.23], [4.18, 5.15, 9.21], [4.15, 6.58, 11.26], [2.89, 0.04, 11.17], [0.39, 8.8, 11.39], [6.73, -2.1, 11.5], [5.41, 0.07, 11.42], [1.67, 2.24, 11.19], [0.35, 4.51, 11.2], [6.67, 2.24, 11.15], [4.16, 2.23, 11.1], [2.88, 4.43, 11.26], [1.65, 6.63, 11.26], [5.43, 4.44, 11.19], [3.26, 7.76, 13.35], [1.01, 3.44, 13.28], [4.27, 3.52, 13.09], [7.48, 2.49, 13.81]], "top_of_the_easiest_route_A": [[4.91, 5.27, 21.64], [2.38, 0.89, 21.64], [7.44, 0.89, 21.64], [4.43, 3.96, 22.44], [1.9, 8.34, 22.44], [6.96, -0.42, 22.44], [2.57, 2.06, 22.78], [7.63, 2.06, 22.78], [5.1, 6.44, 22.78], [5.28, -0.58, 23.81], [3.96, 1.52, 24.16], [1.36, 1.56, 24.25], [7.8, -0.66, 24.17], [6.41, 1.56, 24.25], [2.75, 3.8, 23.81], [1.43, 5.9, 24.16], [7.81, 3.8, 23.81], [5.28, 3.72, 24.17], [3.88, 5.94, 24.25], [2.75, 8.1, 24.17], [6.49, 5.9, 24.16], [3.0, 4.24, 13.39], [7.61, 4.37, 13.35], [4.93, -0.36, 14.09], [4.69, 2.21, 13.61], [1.97, 6.64, 13.55], [7.65, -1.9, 14.3], [5.04, 1.11, 14.73], [2.61, 5.43, 14.41], [7.72, 5.29, 14.67], [3.99, 5.83, 15.18], [1.6, 0.74, 15.33], [6.63, 1.29, 15.12], [4.13, 1.1, 16.06], [1.53, 4.95, 15.54], [6.48, 4.91, 15.65], [5.06, 5.36, 16.3], [2.61, 0.97, 16.57], [7.74, 0.98, 16.28], [4.47, 4.06, 17.05], [2.38, 8.44, 17.51], [7.2, -0.25, 17.15], [2.39, 2.35, 17.38], [7.96, 2.32, 17.15], [5.3, 6.63, 17.27], [3.46, 3.34, 18.1], [1.11, 7.71, 18.19], [6.15, -1.04, 18.1], [2.54, 4.48, 18.75], [7.61, 4.43, 18.67], [5.12, 0.01, 18.74], [4.37, 2.52, 19.15], [1.72, 6.91, 19.43], [7.0, -1.8, 19.24], [4.92, 1.17, 19.86], [2.36, 5.53, 19.96], [7.45, 5.54, 19.85], [3.81, 5.8, 20.58], [1.3, 1.37, 20.54], [6.37, 1.42, 20.54], [3.82, 0.66, 20.93], [1.31, 4.93, 21.02], [6.33, 5.02, 20.89], [5.54, -2.97, 0.99], [4.27, -0.81, 0.98], [1.76, -0.8, 1.06], [0.52, 1.43, 1.0], [6.82, -0.8, 1.06], [3.01, 1.41, 1.0], [1.74, 3.57, 0.98], [0.49, 5.78, 1.0], [5.57, 1.42, 1.0], [4.29, 3.58, 1.06], [3.04, 5.8, 1.01], [6.8, 3.56, 0.98], [6.82, 5.05, 3.05], [5.54, -1.51, 3.05], [3.03, 7.25, 3.08], [1.76, 0.68, 3.06], [0.5, 2.87, 3.08], [4.29, 0.68, 3.05], [3.01, 2.87, 3.06], [1.76, 5.05, 3.06], [6.82, 0.68, 3.06], [5.56, 2.86, 3.08], [4.29, 5.06, 3.06], [0.49, 7.24, 3.06], [0.5, 8.7, 5.11], [6.81, -2.24, 5.09], [4.29, 6.52, 5.12], [3.01, -0.04, 5.11], [1.76, 2.15, 5.12], [5.55, -0.05, 5.1], [4.28, 2.14, 5.11], [3.04, 4.33, 5.12], [0.5, 4.34, 5.12], [6.83, 2.13, 5.12], [5.56, 4.32, 5.12], [1.77, 6.52, 5.12], [1.76, 7.98, 7.18], [0.49, 1.41, 7.13], [5.56, 5.77, 7.15], [4.27, -0.76, 7.14], [3.01, 1.44, 7.18], [6.82, -0.77, 7.13], [5.55, 1.41, 7.15], [4.3, 3.6, 7.19], [1.79, 3.63, 7.18], [0.53, 5.8, 7.2], [6.83, 3.57, 7.18], [3.04, 5.8, 7.18], [3.01, 7.25, 9.23], [1.71, 0.69, 9.2], [6.83, 5.03, 9.18], [5.53, -1.51, 9.11], [4.27, 0.73, 9.18], [0.52, 2.89, 9.13], [6.84, 0.69, 9.16], [5.55, 2.84, 9.25], [3.06, 2.9, 9.29], [1.8, 5.09, 9.32], [0.53, 7.26, 9.33], [4.28, 5.06, 9.24], [4.33, 6.56, 11.22], [3.01, 0.01, 11.15], [0.48, 8.75, 11.4], [6.81, -2.22, 11.08], [5.53, -0.05, 11.08], [1.74, 2.14, 11.16], [0.48, 4.3, 11.23], [6.83, 2.07, 11.24], [4.32, 2.12, 11.5], [3.04, 4.33, 11.4], [1.79, 6.56, 11.48], [5.55, 4.35, 11.18], [6.13, 3.29, 13.31], [3.41, 7.76, 13.28], [1.58, 3.08, 13.38], [6.54, -0.82, 13.28]]}, "notes_on_the_results": {"doubts": ["For Mg in place of Cu, with one Cu vacancy, at the interface: its highest hop along [-101] moves 5 atoms at once, by 7.3 Å in all, in a cell only 8.8 Å wide, so its barrier may depend on that width.", "For Mg in place of Cu, with one Cu vacancy, at the interface: its highest hop along [1-21] moves 5 atoms at once, by 7.3 Å in all, in a cell only 8.8 Å wide, so its barrier may depend on that width.", "For Mg as an interstitial, or on a site beside an interstitial Cu atom, at the interface: in this narrow cell it can travel through its periodic image, by a closed row of displaced atoms or by leaving a part of itself behind, which is no lone defect's route. Such forms, and the hops whose proposed paths do so, were set aside. ", "For Mg as an interstitial, or on a site beside an interstitial Cu atom, at the interface: its highest hop along [1-21] moves 6 atoms at once, by 9.4 Å in all, in a cell only 8.8 Å wide, so its barrier may depend on that width."]}, "run_times": ["search for forms and paths on the learned potential PET-MAD, 31 runs (107 to 139 atoms): 1 to 4,138 s each on 8 vCPUs (AMD EPYC, AMD EPYC 9755, Intel Xeon).", "search for forms and paths on the learned potential PET-MAD, 6 runs (137 to 139 atoms): 27 to 5,125 s each on 16 vCPUs (AMD EPYC, AMD EPYC 9755, Intel Xeon, Intel Xeon 6975P-C).", "force constants on the learned potential PET-MAD, from which DFT's optimiser starts, 22 runs (137 to 139 atoms): 42 to 263 s each on 8 vCPUs (AMD EPYC, AMD EPYC 9755, Intel Xeon).", "r²SCAN relaxations of forms, paths and saddles in the DFT code, 31 runs (137 to 139 atoms): 11 to 156 s each on one H100.", "r²SCAN single point, with a search for lower electronic states, in the DFT code, 17 runs (107 to 139 atoms): 37 to 55 s each on one H100.", "PBEsol stresses of the perfect crystal, for its lattice, in the DFT code (1 atoms): 4 s on 16 vCPUs (AMD EPYC).", "PBEsol single point, with a search for lower electronic states, in the DFT code, 10 runs (107 to 139 atoms): 24 to 39 s each on one H100.", "RPBE stresses of the perfect crystal, for its lattice, in the DFT code (1 atoms): 5 s on 16 vCPUs (AMD EPYC).", "RPBE single point, with a search for lower electronic states, in the DFT code, 10 runs (107 to 139 atoms): 25 to 35 s each on one H100.", "r²SCAN relaxations of forms, paths and saddles in the DFT code, 6 runs (107 to 139 atoms): 296 to 6,403 s each on 8 vCPUs (AMD EPYC 9755).", "r²SCAN single point, with a search for lower electronic states, in the DFT code (138 atoms): 46 s on one H200.", "PBEsol single point, with a search for lower electronic states, in the DFT code (138 atoms): 27 s on one H200.", "RPBE single point, with a search for lower electronic states, in the DFT code (138 atoms): 26 s on one H200.", "r²SCAN single point, with a search for lower electronic states, in the DFT code (108 atoms): 441 s on 16 vCPUs (AMD EPYC).", "PBEsol single point, with a search for lower electronic states, in the DFT code (108 atoms): 281 s on 16 vCPUs (AMD EPYC).", "RPBE single point, with a search for lower electronic states, in the DFT code (108 atoms): 298 s on 16 vCPUs (AMD EPYC)."]}